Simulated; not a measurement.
{"formula": "C16H14CdN6S4", "space_group": "P-1", "property": "orbital make-up of the electronic states", "method": {"name": "r²SCAN+rVV10, with Löwdin's projections of the states", "program": "our DFT code", "known_error": "In our tests on 61 crystals, our DFT code and VASP agreed within 0.05 eV on a centre and 1 point on a share nine times in ten, but another choice of orbitals often changes a share by 10 to 60% of itself, and typically moves a centre by 0.1 eV, or by 0.3 for an early metal's d and 0.7 for a metal's p."}, "notes": ["Our DFT code projects the states on free atoms' orbitals, made orthogonal by Löwdin's method, and our own script averages over energy, so counts and shares are approximate.", "A shell's centre is the mean energy of the middle 80% of its filled states, over all its element's atoms, and its marks are the means around their 10% and 90% points. Its count includes its share of the bonds, so a formally empty shell has one too.", "In our tests against measurement (in arXiv:1505.05245 and arXiv:2007.11150), r²SCAN put the d states of Zn and Cd 1.6 to 3.2 eV too high.", "Energies are from the valence-band top, and states are counted down to −12 eV, or −17 for Cd 4d. A shell may have gaps between its marks, so its centre is a mean and needn't be a level. Weight in a distant band can pull a mark far out, and the centre too.", "The shares of the highest filled and the lowest empty state are means over any states that are degenerate with them. Those within 0.3 eV can differ, since a flatter band nearby can outweigh that state.", "The rest of the states lies in shells that aren't named, such as most elements' outer s, or in no orbital, as between the atoms. Most metals' empty p shells aren't projected on, so their neighbours' counts and shares take in part of that weight.", "The remaining notes are on the crystal's structure and ground state.", "The gap in r²SCAN+rVV10 is typically 20 to 30% too narrow, by our tests."], "caution": "Some of these results are doubtful; see the notes after them.", "structure": {"cell": {"a": 5.803, "b": 9.196, "c": 10.673, "alpha": 105.42, "beta": 104.74, "gamma": 103.31}, "sites": [["Cd", "1a", 0, 0, 0], ["C", "2i", 0.0127, 0.4043, 0.7828], ["C", "2i", 0.046, 0.8998, 0.6955], ["C", "2i", 0.1072, 0.5047, 0.2755], ["C", "2i", 0.3649, 0.8097, 0.306], ["C", "2i", 0.3641, 0.5681, 0.3522], ["C", "2i", 0.4226, 0.7979, 0.9815], ["C", "2i", 0.4929, 0.7229, 0.3652], ["C", "2i", 0.504, 0.5239, 0.5761], ["N", "2i", 0.0418, 0.0352, 0.2264], ["N", "2i", 0.1182, 0.7444, 0.2348], ["N", "2i", 0.2712, 0.8532, 0.0089], ["H", "2i", 0.0307, 0.817, 0.197], ["H", "2i", 0, 0.3854, 0.2626], ["H", "2i", 0.2109, 0.4453, 0.843], ["H", "2i", 0.3112, 0.4982, 0.5773], ["H", "2i", 0.3075, 0.2237, 0.5765], ["H", "2i", 0.4505, 0.931, 0.3136], ["H", "2i", 0.4004, 0.3485, 0.3713], ["S", "2i", 0.1607, 0.8091, 0.5877], ["S", "2i", 0.3707, 0.2839, 0.0568]], "relaxed_in": "r²SCAN+rVV10", "starting_structure": "a measured one from the Crystallography Open Database"}, "values": {"filled_shells": {"Cd 4d": {"electrons_per_atom": 9.9, "centre_eV": -7.0, "lower_mark_eV": -7.8, "upper_mark_eV": -5.1}, "C 2p": {"electrons_per_atom": 2.6, "centre_eV": -4.99, "lower_mark_eV": -9.0, "upper_mark_eV": -2.3}, "N 2p": {"electrons_per_atom": 3.6, "centre_eV": -4.21, "lower_mark_eV": -8.8, "upper_mark_eV": -0.4}, "H 1s": {"electrons_per_atom": 0.6, "centre_eV": -6.34, "lower_mark_eV": -10.2, "upper_mark_eV": -3.4}, "S 3p": {"electrons_per_atom": 4.3, "centre_eV": -1.82, "lower_mark_eV": -5.8, "upper_mark_eV": -0.1}}, "shares_within_0.3_eV_of_the_valence_band_top_percent": {"S 3p": 69, "N 2p": 27, "C 2p": 2, "Cd 4d": 1, "the rest": 1}, "shares_within_0.3_eV_of_the_conduction_band_bottom_percent": {"C 2p": 72, "N 2p": 22, "H 1s": 1, "the rest": 4}, "shares_of_the_highest_filled_state_percent": {"S 3p": 68, "N 2p": 27, "Cd 4d": 2, "C 2p": 1, "the rest": 1}, "shares_of_the_lowest_empty_state_percent": {"C 2p": 73, "N 2p": 22, "H 1s": 2, "the rest": 4}}, "ground_state": {"method": "r²SCAN+rVV10", "program": "our DFT code", "energy_above_hull_meV_per_atom": 215, "magnetic_order": "none"}, "notes_on_the_results": {"notes": ["What a shell has below the lowest energy that is counted, as in the 2s bands of N, O and F, is left out, so its count can be short. That limit may run through a band here, so the marks and centres of H 1s may depend on it."]}, "run_times": {"this_property": ["Our DFT code, r²SCAN+rVV10 single point with density of states (41 atoms, 45 k-points, 462-point k-mesh for the density of states): 98 s on 16 vCPUs (AMD EPYC)."]}}